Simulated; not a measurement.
{"formula": "Ca2Pd3Pt", "space_group": "R-3m", "property": "optical response and colour of a metal", "method": {"name": "r²SCAN", "program": "dft", "known_error": "In our tests on 21 metals, its reflectance near 633 nm missed the measured one by 4 percentage points in the median, but by 19 to 28 in copper, TiN and AuAl₂, and in an earlier test by 38 in VN."}, "notes": ["The spectrum is that of independent particles, without local fields or spin–orbit coupling. The free electrons' damping isn't calculated, but taken as 0.1 eV. The transitions between bands are smeared by 0.1 eV, and their lifetimes, which would smooth peaks and dips, are left out.", "A reflectance is a flat surface's at normal incidence, and the colour is that of its mirror reflection in daylight. They and ε are means over polarisations. The film is free-standing and has that mean ε, and the sunlight is AM1.5G. The sphere is far smaller than the wavelength, and a value for a range is a mean over photon energy.", "The lowest plasmon is taken as the first energy at which ε₁ rises through zero with an ε₂ under 2, or under 5 if that zero is sharp. The strongest peak of energy loss can lie far higher. Over 8 eV ε₁ often grazes zero, so the plasmon can be many eV wide, and another zero could have counted. Its energy hasn't been tested against measurement."], "structure": {"cell": {"a": 5.413, "c": 13.291}, "sites": [["Ca", "6c", 0, 0, 0.3742], ["Pd", "9d", 0.5, 0, 0.5], ["Pt", "3a", 0, 0, 0]], "relaxed_in": "r²SCAN", "starting_structure": "a guess, made by putting other elements into another crystal's structure, and relaxing or resizing it with learned potentials"}, "values": {"unscreened_plasma_energy_of_free_electrons_eV": 4.16, "least_unscreened_plasma_energy_over_polarisations_eV": 3.81, "polarisation_of_plasmon_and_onset": "along c", "lowest_plasmon_eV": 8.72, "interband_onset_eV": null, "reflectance_percent": {"450 nm": 48, "550 nm": 55, "633 nm": 64, "650 nm": 66}, "permittivity_at_633_nm": {"ε1": -8.8, "ε2": 15}, "interband_ε2": {"0.5 eV": 42, "0.75 eV": 45, "1 eV": 28, "1.25 eV": 32, "1.5 eV": 34, "2 eV": 14, "3 eV": 10, "5 eV": 4.6}, "plasmonic_quality_−ε1/ε2_at_633_nm": 0.6, "colour_CIELAB": {"L*": 80, "a*": 3, "b*": 7, "C*": 8}, "sunlight_absorbed_by_an_opaque_piece_percent": 39, "daylight_through_a_10_nm_film_percent": 32, "width_of_hyperbolic_range_eV": 0.0, "absorption_of_a_small_sphere_in_water_um2_per_um3": {"400 to 700 nm": 21, "700 to 1350 nm": 4.4}, "mean_interband_ε2_from_800_to_2500_nm": 36}, "ground_state": {"method": "r²SCAN", "program": "dft", "energy_above_hull_meV_per_atom": 0, "magnetic_order": "none"}, "notes_on_the_results": {"notes": ["The free electrons' plasma energy is 4.16 eV (3.8 across c and 4.8 along c). The plasmon is given for light polarised along c, where the crystal conducts best. With the transitions between bands, the lowest plasmon lies at 8.72 eV, where that polarisation's ε₁ rises through zero and ε₂, with the free electrons' part, is 1.6.", "Up to 8 eV, the mean ε₂ of the transitions between bands has local peaks of 47 at 0.6 eV and 37 at 1.4 eV. For light polarised along c, the ε₂ of the transitions between bands is already over 1 at 0.3 eV, the lowest energy that is looked at, so no onset is given. A clear window, in which it stays under 1 just above the plasmon, is looked for only where the plasmon lies under 5 eV.", "At 633 nm, depending on the polarisation, it reflects 62% across c and 68% along c, a contrast of 6 points.", "The absorption of a small sphere of it in water has no strong, clear peak between 0.5 and 5 eV, but rises to 101 μm² per μm³ by 5 eV. The sphere's plasmon needs ε₁ near −3.5 and a small ε₂.", "From 1.03 eV to 1.43 eV, ε₁ is negative for one polarisation and positive for another. But to count as hyperbolic it has to be larger in size than ε₂ in both, and no such range is 0.05 eV wide. Within that stretch it comes nearest at 1.14 eV, where ε is 5.8 + 27i across c and −5.8 + 29i along c."]}, "run_times": {"this_property": ["r²SCAN single point with independent-particle optics (6 atoms, 8×8×8 k-mesh, 111 bands, k·p interpolation between the k-points): 76 s on 4 vCPUs (AMD EPYC)."]}}